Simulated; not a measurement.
{"formula": "SrAl2Te4", "space_group": "I422", "property": "Bader charges", "method": {"name": "r²SCAN+rVV10, with Bader's analysis of the density", "program": "our DFT code", "known_error": "In our tests on over 100 crystals, our DFT code's and VASP's mean charges of an element differed by 0.01 e in the median, and by about 0.3 e at most, in perchlorates, where our DFT code's match a calculation with all the electrons."}, "notes": ["A Bader charge is not an oxidation state: in a salt it's usually smaller, and in an alloy it also counts how the atoms share the space.", "Our own script averages the atoms' charges, and gives any maximum of the density on a bond between two like atoms of a non-metal or metalloid to those atoms.", "The values leave out spin–orbit coupling.", "The remaining notes are on the crystal's structure and ground state.", "The gap in r²SCAN+rVV10 is typically 20 to 30% too narrow, by our tests.", "With spin–orbit coupling a gap in r²SCAN+rVV10 is usually too narrow, so it needn't be nearer the real one than the gap without."], "caution": "The crystal's structure or ground state is in some doubt; see the notes after the results.", "structure": {"cell": {"a": 8.312, "c": 6.688}, "sites": [["Sr", "2a", 0, 0, 0], ["Al", "4c", 0, 0.5, 0], ["Te", "8j", 0.1727, 0.6727, 0.25]], "relaxed_in": "r²SCAN+rVV10", "starting_structure": "a calculated one from the Materials Project"}, "values": {"mean_charges_e": {"Sr": 1.53, "Al": 2.0, "Te": -1.38}, "mean_basin_volumes_Å3": {"Sr": 21.6, "Al": 8.0, "Te": 47.6}}, "ground_state": {"method": "r²SCAN+rVV10", "program": "our DFT code", "energy_above_hull_meV_per_atom": 13, "magnetic_order": "none"}, "notes_on_the_results": {"notes": ["The remaining notes are on the crystal's structure and ground state.", "The crystal lies 13 meV per atom above another structure of this formula, one built by analogy with a form of BaAl₂Te₄, in space group P4/nbm."]}, "run_times": {"this_property": ["Our DFT code, r²SCAN+rVV10 single point with Bader charges (7 atoms, 192 k-points): 20 s on 4 vCPUs (AMD EPYC)."]}}